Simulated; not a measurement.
{"formula": "Ba3Te2S", "space_group": "P-3m1", "property": "lattice thermal conductivity", "of": {"temperature_K": 600}, "method": {"name": "the phonons' Boltzmann equation with three-phonon, four-phonon and isotope scattering, and wave-like tunnelling between branches, on forces from r²SCAN+rVV10", "program": "The DFT code, phono3py 4.13 and FourPhonon 1.3, with our own scripts for the force constants", "known_error": "In our test of r²SCAN near 300 K on 7 crystals with such strongly damped phonons, it was typically a factor of 1.4 from the measured value, and mostly too low."}, "notes": ["Te and S are ordered here on sites with like surroundings, over which a real sample may mix them at random. The conductivity is the ordered model's. Scattering by disorder is left out, so the disordered alloy's may be several times lower, above all where it mixes unlike masses.", "The conductivity is a mean over directions, for the perfect lattice as it is at 0 K, whether or not that survives to this temperature.", "The force constants were fitted to the forces in 124 randomly displaced supercells, with Born charges found by perturbation theory with r²SCAN.", "The strongest bonds set the cubic forces' share, which says little of a loosely held atom.", "The carriers' medians are weighted by the heat that each mode carries, and that of the free path needn't be the product of the other two. These medians follow whichever modes still carry the heat, so more scattering can raise them.", "Branches are counted from the lowest at each wavevector.", "The phonons' mesh has 2,023 wavevectors, and a listed mode's share of the heat is that of all its equivalent wavevectors together. The modes nearest Γ also stand for the longer waves that the mesh misses, so their shares, and those of the lowest frequencies, depend on the mesh. The four-phonon rates are sampled at random, so the lifetime and share of a mode that is scattered mostly that way can be far off.", "Tunnelling between branches is in the conductivity, and is left out of the shares of the heat and of the medians.", "An element's sites are numbered in the order in which the structure lists them.", "Wavevectors q are in the reciprocal axes of the conventional cell.", "The values leave out spin–orbit coupling.", "The remaining notes are on the crystal's structure and ground state.", "The gap in r²SCAN+rVV10 is typically 20 to 30% too narrow, by our tests.", "With spin–orbit coupling a gap in r²SCAN+rVV10 is usually too narrow, so it needn't be nearer the real one than the gap without."], "caution": "Some of these results are doubtful; see the notes after them.", "structure": {"cell": {"a": 4.8, "c": 11.829}, "sites": [["Ba", "1a", 0, 0, 0], ["Ba", "2d", "1/3", "2/3", 0.3535], ["Te", "2d", "1/3", "2/3", 0.8234], ["S", "1b", 0, 0, 0.5]], "relaxed_in": "r²SCAN+rVV10", "starting_structure": "a calculated one from the Open Quantum Materials Database"}, "values": {"conductivity_W_per_m_K": 1.6, "conductivity_by_axis_W_per_m_K": {"a": 1.5, "b": 1.5, "c": 1.8}, "isotopically_pure_conductivity_W_per_m_K": 1.6, "conductivity_in_100_nm_grains_W_per_m_K": 1.3, "conductivity_by_axis_within_one_100_nm_grain_W_per_m_K": {"a": 1.3, "b": 1.3, "c": 1.4}, "frequency_below_which_heat_is_carried_in_100_nm_grains_cm-1": {"50%": 49, "90%": 84}, "percent_of_heat_by_the_lowest_three_branches_in_100_nm_grains": 58, "lattice_thermal_diffusivity_mm2_per_s": 1.5, "isochoric_heat_capacity_MJ_per_m3_K": 1.05, "heat_carriers": {"median_free_path_nm": 11, "median_speed_km_per_s": 1.6, "median_lifetime_ps": 6.4, "percent_of_heat_capacity_that_carries_half_the_heat": 3.9}, "frequency_below_which_heat_is_carried_cm-1": {"50%": 44, "90%": 81}, "percent_of_heat_by_frequency_cm-1": {"0 to 20": 20, "20 to 30": 13, "30 to 40": 12, "40 to 50": 14, "50 to 60": 14, "60 to 70": 11, "70 to 80": 6, "80 to 90": 5, "90 to 100": 2, "over 100": 4}, "percent_of_heat_by_branch": {"1": 25, "2": 21, "3": 18, "4": 8, "5": 9, "6": 5, "7 to 18": 14}, "modes_that_carry_the_most_heat": [{"branch": 1, "at": "q = (1/17, 0, 1/7)", "equivalent_wavevectors": 6, "frequency_cm-1": 10, "speed_km_per_s": 1.6, "lifetime_ps": 150, "percent_of_heat": 2.4}, {"branch": 3, "at": "q = (0, 0, 1/7)", "equivalent_wavevectors": 2, "frequency_cm-1": 13, "speed_km_per_s": 3.2, "lifetime_ps": 96, "percent_of_heat": 2.1}, {"branch": 2, "at": "q = (1/17, 0, 1/7)", "equivalent_wavevectors": 6, "frequency_cm-1": 10, "speed_km_per_s": 1.7, "lifetime_ps": 130, "percent_of_heat": 2.1}, {"branch": 3, "at": "q = (1/17, 0, 0)", "equivalent_wavevectors": 6, "frequency_cm-1": 17, "speed_km_per_s": 3.8, "lifetime_ps": 16, "percent_of_heat": 1.6}, {"branch": 3, "at": "q = (0, 1/17, 1/7)", "equivalent_wavevectors": 6, "frequency_cm-1": 22, "speed_km_per_s": 3.4, "lifetime_ps": 22, "percent_of_heat": 1.4}, {"branch": 1, "at": "q = (1/17, 1/17, 0)", "equivalent_wavevectors": 6, "frequency_cm-1": 14, "speed_km_per_s": 1.6, "lifetime_ps": 97, "percent_of_heat": 1.3}, {"branch": 2, "at": "q = (1/17, 0, 0)", "equivalent_wavevectors": 6, "frequency_cm-1": 11, "speed_km_per_s": 2.6, "lifetime_ps": 22, "percent_of_heat": 1.0}, {"branch": 1, "at": "q = (0, 1/17, 2/7)", "equivalent_wavevectors": 6, "frequency_cm-1": 16, "speed_km_per_s": 1.8, "lifetime_ps": 67, "percent_of_heat": 1.0}], "heat_capacity_weighted_anharmonic_linewidth_percent_of_frequency": 4.3, "that_linewidth_without_four_phonon_scattering_percent": 2.8, "cubic_forces_at_classical_thermal_displacements_percent_of_harmonic": 29, "four_phonon_percent_of_heat_carrying_phonons_scattering": 17, "tunnelling_percent_of_conductivity": 9}, "ground_state": {"method": "r²SCAN+rVV10", "program": "dft", "energy_above_hull_meV_per_atom": 28, "magnetic_order": "none"}, "notes_on_the_results": {"notes": ["The conductivity would be 23% higher without four-phonon scattering, and 2% lower in the relaxation-time approximation.", "Our own correction for the longest sound waves, which phono3py's mesh samples poorly, gives 5% of the conductivity.", "The grains' walls are taken to scatter every phonon. The conductivity in grains includes 0.15 W/(m K) of tunnelling, which was calculated again with the walls' scattering added to the modes' widths. The values by axis within one grain include tunnelling.", "Tunnelling isn't calculated again for the mean values without four-phonon scattering and with one isotope of each element, but is held at 0.15 W/(m K).", "By the fitted force constants, the lowest optical mode at Γ is 57 cm⁻¹, moving the atoms mostly perpendicular to c, with 65% of its kinetic energy on Ba (65% on Ba2) and 35% on Te; and the lowest mode of the waves that double the cell, at A, is 32 cm⁻¹, moving the atoms mostly perpendicular to c, with 55% of its kinetic energy on Ba (36% on Ba1 and 19% on Ba2) and 45% on Te. Under 40 cm⁻¹ the fit can be off by tens of cm⁻¹, and can hide a weak instability. A mode can be low because its atoms are heavy, so these shares needn't show which atom is held most loosely.", "At 600 K its phonons are strongly damped. Heat then also shifts their frequencies, which is left out, and can change the value by a third or more.", "A separate calculation of its harmonic spectrum, by frozen waves, found no imaginary mode at its own wavevectors."]}, "run_times": {"this_property": ["Drawing of randomly displaced supercells: 1 s on 4 vCPUs (Intel Xeon).", "r²SCAN+rVV10 single point, 124 runs: from 6 s (18 atoms, 16 k-points) to 16 s (30 atoms, 20 k-points) on 16 vCPUs, summing to 21 min.", "r²SCAN+rVV10 single point, 4 runs (18 atoms, 2×2×2 k-mesh): 12 to 13 s each on 4 vCPUs (AMD EPYC), summing to 50 s.", "r²SCAN DFPT permittivity and Born charges with their ground state (6 atoms, 72 k-points, further k-points of its own for the field's response): 48 s on 4 vCPUs (AMD EPYC).", "phono3py and FourPhonon, phonon Boltzmann transport with three-phonon scattering and randomly sampled four-phonon processes, after a fit of force constants to given forces (6 atoms, 2,023 three-phonon q-points): 2.7 min on 16 vCPUs (AMD EPYC).", "Together these used 6.5 vCPU-hours."]}}